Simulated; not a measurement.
{"formula": "CaGe2F6", "space_group": "C2/c", "property": "band gap", "method": {"name": "HSE06, without phonons or spin–orbit coupling, but for the values that name the coupling", "program": "dft"}, "notes": ["HSE06's band edges were sought on its k-mesh, at points where the ground state's bands lie at or near their edges, and where its own levels pointed to a narrower gap. So a place that symmetry doesn't fix is usually taken from those bands, and is only rough.", "Coordinates of k are in the reciprocal axes of the conventional cell."], "caution": "The crystal's structure or ground state is in some doubt; see the notes after the results.", "values": {"band_gap_eV": 5.42, "gap_type": "indirect", "valence_top_at": "Γ", "conduction_bottom_at": "near k = (0.91, 0.16, −0.45)", "least_direct_gap_eV": 5.59, "least_direct_gap_at": "near k = (0, 0.67, 0)", "band_gap_with_spin_orbit_eV": 5.41}, "structure": {"cell": {"a": 11.062, "b": 8.427, "c": 8.383, "beta": 113.55}, "sites": [["Ca", "4e", 0, 0.236, 0.25], ["Ge", "8f", 0.3259, 0.3306, 0.232], ["F", "8f", 0.1204, -0.0384, 0.7029], ["F", "8f", 0.1589, 0.3834, 0.2176], ["F", "8f", 0.1229, 0.2279, 0.5378]], "relaxed_in": "r²SCAN", "starting_structure": "a calculated one from the Alexandria database"}, "ground_state": {"method": "r²SCAN", "program": "dft", "energy_above_hull_meV_per_atom": 62, "band_gap_eV": 4.74, "magnetic_order": "none"}, "notes_on_the_results": {"notes": ["The gap with spin–orbit coupling is HSE06's, less the 0.01 eV that the coupling takes from the gap in r²SCAN on this structure.", "The remaining notes are on the crystal's structure and ground state.", "The crystal's relaxation moved far from the starting structure.", "Another structure of this formula, one built by analogy in space group P-1, lies 27 meV per atom below the crystal."], "on_the_method": {"known_error": "In our tests on ten ionic halides to which it gave 4 to 6 eV, HSE06 was 1.1 to 2.6 eV narrower than the measured band gap."}}, "run_times": {"this_property": ["HSE06 single point with band energies (18 atoms, 18 k-points, bands at 6 k-points): 22 s on 16 vCPUs (AMD EPYC).", "r²SCAN+SOC single point with band energies (18 atoms, 36 k-points, with a search for the band edges over many further k-points): 19 s on 16 vCPUs (AMD EPYC).", "Together these used 11 vCPU-minutes.", "Of these, the runs added for a study of the band edges with spin–orbit coupling (methods run: r²SCAN+SOC) used 5.1 vCPU-minutes.", "A calculation may also rest on runs that weren't added for it."]}}